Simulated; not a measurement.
{"formula": "Bi4Ti3O12", "space_group": "Cc", "property": "lattice thermal conductivity", "of": {"temperature_K": 300}, "method": {"name": "the phonons' Boltzmann equation with three-phonon, four-phonon and isotope scattering, and wave-like tunnelling between branches, on forces from r²SCAN", "program": "The DFT code, phono3py 4.13 and FourPhonon 1.3, with our own scripts for the force constants", "known_error": "In our test of r²SCAN near 300 K on 7 crystals with such strongly damped phonons, it was typically a factor of 1.4 from the measured value, and mostly too low."}, "notes": ["The crystal is taken as perfectly ordered, and any mixing of its elements on one kind of site, as in a solid solution, would usually lower the conductivity, and greatly if their masses differ widely.", "The conductivity is a mean over directions, for the perfect lattice as it is at 0 K, whether or not that survives to this temperature.", "The force constants were fitted to the forces in 142 randomly displaced supercells, with Born charges found by perturbation theory with r²SCAN.", "The strongest bonds set the cubic forces' share, which says little of a loosely held atom.", "The carriers' medians are weighted by the heat that each mode carries, and that of the free path needn't be the product of the other two. These medians follow whichever modes still carry the heat, so more scattering can raise them.", "Branches are counted from the lowest at each wavevector.", "The phonons' mesh has 150 wavevectors, and a listed mode's share of the heat is that of all its equivalent wavevectors together. The modes nearest Γ also stand for the longer waves that the mesh misses, so their shares, and those of the lowest frequencies, depend on the mesh. The four-phonon rates are sampled at random, so the lifetime and share of a mode that is scattered mostly that way can be far off.", "Tunnelling between branches is in the conductivity, and is left out of the shares of the heat and of the medians.", "An element's sites are numbered in the order in which the structure lists them.", "Wavevectors q are in the reciprocal axes of the conventional cell.", "The vibrations are calculated without spin–orbit coupling, which can shift them with such heavy atoms.", "The remaining notes are on the crystal's structure and ground state.", "With spin–orbit coupling a gap in r²SCAN is usually too narrow, so it needn't be nearer the real one than the gap without."], "caution": "Some of these results are doubtful; see the notes after them.", "values": {"conductivity_W_per_m_K": 1.2, "conductivity_by_axis_W_per_m_K": null, "isotopically_pure_conductivity_W_per_m_K": 1.2, "conductivity_in_100_nm_grains_W_per_m_K": 1.2, "frequency_below_which_heat_is_carried_in_100_nm_grains_cm-1": {"50%": 105, "90%": 464}, "percent_of_heat_by_the_lowest_three_branches_in_100_nm_grains": 29, "lattice_thermal_diffusivity_mm2_per_s": 0.48, "isochoric_heat_capacity_MJ_per_m3_K": 2.58, "heat_carriers": {"median_free_path_nm": 0.69, "median_speed_km_per_s": 1.4, "median_lifetime_ps": 0.74, "percent_of_heat_capacity_that_carries_half_the_heat": 7.2}, "frequency_below_which_heat_is_carried_cm-1": {"50%": 103, "90%": 461}, "percent_of_heat_by_frequency_cm-1": {"0 to 100": 49, "100 to 200": 14, "200 to 300": 12, "300 to 400": 10, "400 to 500": 6, "500 to 600": 3, "600 to 700": 2, "over 700": 3}, "percent_of_heat_by_branch": {"1": 8, "2": 7, "3": 14, "4": 4, "5": 1, "6": 0, "7 to 114": 64}, "modes_that_carry_the_most_heat": [{"branch": 3, "at": "q = (1/3, 0, 0)", "equivalent_wavevectors": 2, "frequency_cm-1": 13, "speed_km_per_s": 3.9, "lifetime_ps": 38, "percent_of_heat": 7.1}, {"branch": 1, "at": "q = (1/3, 0, 0)", "equivalent_wavevectors": 2, "frequency_cm-1": 8, "speed_km_per_s": 2.4, "lifetime_ps": 29, "percent_of_heat": 2.0}, {"branch": 2, "at": "q = (1/3, 0, 0)", "equivalent_wavevectors": 2, "frequency_cm-1": 9, "speed_km_per_s": 2.7, "lifetime_ps": 20, "percent_of_heat": 1.8}, {"branch": 3, "at": "q = (2/3, 0, 0)", "equivalent_wavevectors": 2, "frequency_cm-1": 25, "speed_km_per_s": 2.9, "lifetime_ps": 8.3, "percent_of_heat": 1.3}, {"branch": 3, "at": "q = (1, 1/5, 0)", "equivalent_wavevectors": 2, "frequency_cm-1": 33, "speed_km_per_s": 1.8, "lifetime_ps": 6.2, "percent_of_heat": 1.0}, {"branch": 7, "at": "q = (2/3, 0, 0)", "equivalent_wavevectors": 2, "frequency_cm-1": 51, "speed_km_per_s": 2.5, "lifetime_ps": 4.0, "percent_of_heat": 1.0}, {"branch": 2, "at": "q = (1/3, 1/5, 0)", "equivalent_wavevectors": 4, "frequency_cm-1": 31, "speed_km_per_s": 1.6, "lifetime_ps": 2.4, "percent_of_heat": 1.0}, {"branch": 4, "at": "q = (2/3, 1/5, 0)", "equivalent_wavevectors": 4, "frequency_cm-1": 42, "speed_km_per_s": 1.8, "lifetime_ps": 2.1, "percent_of_heat": 0.8}], "heat_capacity_weighted_anharmonic_linewidth_percent_of_frequency": 7.7, "cubic_forces_at_classical_thermal_displacements_percent_of_harmonic": 14, "four_phonon_percent_of_heat_carrying_phonons_scattering": 20, "tunnelling_percent_of_conductivity": 73}, "structure": {"cell": {"a": 33.182, "b": 5.397, "c": 5.457, "beta": 90.08}, "sites": [["Bi", "4a", 0, 0.2411, 0], ["Bi", "4a", 0.0768, 0.2506, 0.4926], ["Bi", "4a", 0.2231, 0.2552, 0.474], ["Bi", "4a", 0.3564, 0.2501, 0.4682], ["Ti", "4a", 0.161, 0.2487, 0.9239], ["Ti", "4a", 0.2917, 0.2468, 0.9266], ["Ti", "4a", 0.4182, 0.2478, 0.921], ["O", "4a", 0.0394, 0.4969, 0.2196], ["O", "4a", 0.0395, 0.0021, 0.7149], ["O", "4a", 0.1088, 0.2155, 0.9177], ["O", "4a", 0.1687, 0.4665, 0.6263], ["O", "4a", 0.1787, 0.0148, 0.1738], ["O", "4a", 0.234, 0.3142, 0.879], ["O", "4a", 0.2844, 0.0405, 0.6053], ["O", "4a", 0.3014, 0.4702, 0.1718], ["O", "4a", 0.3503, 0.1766, 0.8757], ["O", "4a", 0.4014, 0.4706, 0.1771], ["O", "4a", 0.4148, 0.0499, 0.6033], ["O", "4a", 0.471, 0.301, 0.9094]], "relaxed_in": "r²SCAN", "starting_structure": "a calculated one from the Materials Project"}, "ground_state": {"method": "r²SCAN", "program": "dft", "energy_above_hull_meV_per_atom": 0, "magnetic_order": "none"}, "notes_on_the_results": {"notes": ["The values by direction aren't settled, since the mesh of phonons is too coarse for them.", "The conductivity would be 9% higher without four-phonon scattering, and unchanged in the relaxation-time approximation.", "Our own correction for the longest sound waves, which phono3py's mesh samples poorly, has taken 5% off the conductivity.", "The grains' walls are taken to scatter every phonon. The conductivity in grains includes 0.90 W/(m K) of tunnelling, which was calculated again with the walls' scattering added to the modes' widths.", "Tunnelling isn't calculated again for the mean values without four-phonon scattering and with one isotope of each element, but is held at 0.90 W/(m K).", "By the fitted force constants, the lowest optical mode at Γ is 25 cm⁻¹, moving the atoms mostly along b, with 85% of its kinetic energy on Bi (32% on Bi1 and 31% on Bi2); and the lowest mode of the waves that double the cell, at the zone-boundary point q = (1, 0, 0), is 18 cm⁻¹, moving the atoms mostly along b, with 89% of its kinetic energy on Bi (42% on Bi2 and 36% on Bi1). Under 40 cm⁻¹ the fit can be off by tens of cm⁻¹, and can hide a weak instability. A mode can be low because its atoms are heavy, so these shares needn't show which atom is held most loosely.", "At 300 K its phonons are strongly damped. Heat then also shifts their frequencies, which is left out, and can change the value by a third or more.", "A separate calculation of its harmonic spectrum, by frozen waves, found no imaginary mode at its own wavevectors.", "The remaining notes are on the crystal's structure and ground state.", "The ground state's band edges weren't searched for again with spin–orbit coupling, so its gap with that may be too wide.", "Without spin–orbit coupling, a wide gap in r²SCAN of an oxide of Bi is typically within about 10% of the measured edge of absorption."]}, "run_times": {"this_property": ["Drawing of randomly displaced supercells: 7 s on 4 vCPUs (Intel Xeon).", "r²SCAN single point, 76 runs: from 16 s (114 atoms, 2 k-points) to 4.3 min (152 atoms, 4 k-points) on 4 vCPUs, summing to 2.0 h.", "r²SCAN single point, 63 runs: from 8 s (114 atoms, 2 k-points) to 56 s (152 atoms, 6 k-points) on 16 vCPUs, summing to 29 min.", "r²SCAN single point, 7 runs: from 3 s (190 atoms, 1 k-point) to 5 s (190 atoms, 4 k-points) on one H100 GPU, summing to 26 s.", "r²SCAN DFPT permittivity and Born charges with their ground state (38 atoms, 30 k-points, further k-points of its own for the field's response): 7 s on one H100 GPU.", "phono3py and FourPhonon, phonon Boltzmann transport with three-phonon scattering and randomly sampled four-phonon processes, after a fit of force constants to given forces (38 atoms, 150 three-phonon q-points): 45 min on 32 vCPUs (AMD EPYC).", "Together these used 40 vCPU-hours and 33 s of an H100."]}}